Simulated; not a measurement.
{"formula": "RbVCl2F", "space_group": "P4/mmm", "property": "relaxed structure and formation energy", "method": {"name": "r²SCAN+U (U = 1 eV on V)", "program": "dft", "known_error": "On oxides and halides with a U in our tests, it missed measured formation enthalpies by 0.03 eV per atom and volumes by 1% on average. Its competing phases and elements may have used any of our builds. Put on one zero, their energies agreed within 0.13 meV per atom in nine of ten, but about one magnetic run in fifty ended in another state."}, "notes": ["A learned potential took the relaxation's first steps, and DFT finished it. No distortion of lower symmetry was looked for, except any that an order of spins or orbitals brings, so the crystal may be unstable against one.", "The hull is built from a list of measured and predicted phases of these elements, in the same method. Most of those were relaxed by a learned potential and then loosely by DFT, which in a few left the potential's cell as it was.", "The energies of the metals with a U, and of O₂, F₂ and Cl₂, each have a shift that is fitted to measured formation enthalpies.", "In our tests on fluorides of Cr and Co, the method favoured the metal's higher valence by about 0.2 eV per metal atom, which bears on the energy above the hull.", "The formation energy is relative to bcc Rb, V's fitted energy, Cl₂'s fitted energy and F₂'s fitted energy.", "Our list of phases has no other structure of this formula, so none was compared.", "Its gap is called direct or indirect in the zone of the magnetic cell, which is twice as large as the crystal's primitive cell and folds its bands.", "In our tests on five chlorides and bromides, the gap in r²SCAN with a U was up to 1.5 eV too narrow. We have tested no fluoride, whose gap may be several eV too narrow.", "r²SCAN+U can choose the wrong magnetic order, or give one to a crystal that really has none."], "values": {"formation_energy_eV_per_atom": -2.25, "energy_above_hull_meV_per_atom": 52, "band_gap_eV": 2.69, "gap_is_direct": false, "least_direct_gap_eV": 2.7, "density_g_per_cm3": 3.48, "volume_Å3_per_atom": 21.63, "magnetic_order": "antiferromagnetic", "kind_of_order_is_decided_in_this_method": true, "net_moment_μB_per_formula_unit": 0.0, "dimensions_of_bonding": 3, "is_polar": false, "nearest_neighbours_Å": {"V–F": 2.07, "V–Cl": 2.56, "Rb–Cl": 3.29}, "neighbours": {"Rb": "8 Cl at 3.29 Å and 4 F at 3.61 Å [RbCl₈F₄ cuboctahedron]", "V": "2 F at 2.07 Å (180° apart) and 4 Cl at 2.56 Å [VF₂Cl₄ octahedron]", "Cl": "2 V at 2.56 Å (180° apart) and 4 Rb at 3.29 Å", "F": "2 V at 2.07 Å (180° apart) and 4 Rb at 3.61 Å"}, "lowest_mixture_of_other_formulas": [{"formula": "RbVCl3", "space_group": "P6_3/mmc", "share_of_atoms": 0.667, "formation_energy_eV_per_atom": -1.916, "structure_is_from": "the Materials Project"}, {"formula": "RbVF3", "space_group": "Pm-3m", "share_of_atoms": 0.333, "formation_energy_eV_per_atom": -3.074, "structure_is_from": "the Materials Project"}], "energy_above_that_mixture_meV_per_atom": 52}, "structure": {"cell": {"a": 5.11, "c": 4.141}, "sites": [["Rb", "1a", 0, 0, 0], ["V", "1d", 0.5, 0.5, 0.5], ["Cl", "2e", 0, 0.5, 0.5], ["F", "1c", 0.5, 0.5, 0]], "relaxed_in": "r²SCAN+U (U = 1 eV on V)", "before_relaxation": {"source": "a calculated one from the Alexandria database", "space_group": "P4/mmm", "cell": {"a": 5.184, "c": 4.219}, "sites": [["Rb", "1a", 0, 0, 0], ["V", "1d", 0.5, 0.5, 0.5], ["Cl", "2e", 0, 0.5, 0.5], ["F", "1c", 0.5, 0.5, 0]]}}, "notes_on_the_results": {"notes": ["Through its 4 Cl and 2 F, V shares corners with 6 V (V–F/Cl–V 180°). That count leaves out Rb.", "Occupations of the d shells' natural orbitals, out of 1 for each spin, with U = 1 eV on V: V, majority 0.99 × 3, 0.12 × 2 and minority 0.10 × 2, 0.04 × 2, 0.03."]}, "run_times": {"relaxation_and_ground_state": ["The learned potential PET-OMat, first guess at the structure, which DFT may not use (5 atoms): 9 s on 4 vCPUs (AMD EPYC).", "r²SCAN+U single point, 12 runs (spin-polarised): from 6 s (5 atoms, 96 k-points, light settings) to 19 s (10 atoms, 192 k-points) on 4 vCPUs (Intel Xeon), summing to 2.2 min.", "r²SCAN+U relaxation (5 atoms, 96 k-points, spin-polarised, 5 steps): 12 s on 4 vCPUs (Intel Xeon).", "r²SCAN+U single point (5 atoms, 96 k-points, light settings): 4 s on 4 vCPUs (Intel Xeon).", "r²SCAN+U single point with band energies (10 atoms, 192 k-points, bands at 36 k-points, spin-polarised): 4 s on 16 vCPUs (AMD EPYC).", "r²SCAN+U single point with band energies (10 atoms, 192 k-points, bands at 19 k-points, spin-polarised): 21 s on 4 vCPUs (Intel Xeon).", "Together these used 13 vCPU-minutes."]}}